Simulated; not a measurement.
{"formula": "BeCdGe2P4", "space_group": "I-4", "property": "point defect", "of": {"defect": "P vacancy"}, "method": {"name": "DD-RSH-CAM supercell at one k-point, with the atoms held where r²SCAN left them after a search in PBEsol, and corrected for its size", "program": "VASP 6.6.1, with our DFT code for the band gap and the permittivities, and pydefect 0.10.1 for the correction", "known_error": "Seven anion vacancies' levels were 0.2 eV from measured ones on average."}, "notes": ["Charges from +3 to −1 were calculated, in a supercell of 48 atoms whose images lie 10.1 Å apart. There, at one mean-value k-point, away from Γ, VASP relaxed twelve defect structures with PBEsol, and then, with r²SCAN, the best at each charge that the defect held. A relaxation stops, often at its first step in the second functional, once it is predicted to gain under 4 meV more in the first or 8 meV in the second, and that gain is counted. One that runs out of steps may have up to 50 meV left. The size correction (after Kumagai and Oba) uses a static permittivity of 12.0 to 12.4 by axis.", "VASP then ran DD-RSH-CAM on four of the defect's structures and on the perfect cell, with the atoms held. Those are the states that were stable in r²SCAN or might become so, and the hybrid hasn't tested any other charge. The valence-band top is the perfect cell's highest level, moved by r²SCAN's step from its k-point to the true top, and the gap of 1.7 eV is DD-RSH-CAM's by our DFT code. DD-RSH-CAM's share of exact exchange falls from 100% at short range to 10% at long range, which is the inverse of the crystal's electronic permittivity, and is half way between at 0.4 Å.", "The remaining notes are on the crystal's structure and ground state.", "The gap in r²SCAN is typically 20 to 30% too narrow, by our tests."], "caution": "Some of these results are doubtful; see the notes after them.", "values": {"host_band_gap_eV": 1.75, "stable_charges": [1, 0, -1], "transition_levels": [{"charges": "+1/0", "above_valence_band_eV": 0.33, "below_conduction_band_eV": 1.42}, {"charges": "0/-1", "above_valence_band_eV": 0.74, "below_conduction_band_eV": 1.0}]}, "structure": {"cell": {"a": 5.444, "c": 10.735}, "sites": [["Be", "2a", 0, 0, 0], ["Cd", "2c", 0, 0.5, 0.25], ["Ge", "2b", 0, 0, 0.5], ["Ge", "2d", 0, 0.5, 0.75], ["P", "8g", 0.2247, 0.2538, 0.8854]], "relaxed_in": "r²SCAN", "starting_structure": "a calculated one from the Open Quantum Materials Database"}, "ground_state": {"method": "r²SCAN", "program": "our DFT code", "energy_above_hull_meV_per_atom": 44, "magnetic_order": "none"}, "notes_on_the_results": {"notes": ["As the Fermi level rises through the gap, the defect's charge goes from +1 to 0, then −1. (+1/0) lies 0.33 eV above the valence-band top and 1.42 eV below the conduction-band bottom. (0/−1) lies 0.74 eV above the valence-band top and 1.00 eV below the conduction-band bottom.", "Counting from the valence-band top, the study from r²SCAN's energies, in HSE06's gap of 1.7 eV, has (+1/0) at 0.32 eV; (0/−1) at 0.73 eV. That puts (+1/0) 1.40 eV and (0/−1) 0.99 eV below HSE06's conduction-band bottom. Not all of that study's levels are settled.", "At a charge of +1, its nearest Be (at first 2.22 Å away) moves about 0.55 Å outwards, its 2 nearest Ge (at first 2.32 to 2.36 Å away) move about 0.05 Å inwards, and its nearest Cd (at first 2.50 Å away) moves about 0.65 Å inwards. At a charge of 0, with one unpaired electron and 55% of the atoms' spin on two Ge and one P, its nearest Be (at first 2.22 Å away) moves about 0.55 Å outwards, its 2 nearest Ge (at first 2.32 to 2.36 Å away) move about 0.15 Å inwards, and its nearest Cd (at first 2.50 Å away) moves about 0.65 Å inwards. At a charge of −1, its nearest Be (at first 2.22 Å away) moves about 0.5 Å outwards, its 2 nearest Ge (at first 2.32 to 2.36 Å away) move about 0.2 Å inwards, and its nearest Cd (at first 2.50 Å away) moves about 0.65 Å inwards."]}, "run_times": {"this_property": ["Our DFT code, r²SCAN DFPT permittivity and Born charges with their ground state (8 atoms, 5×5×5 k-mesh, further k-points of its own for the field's response): 48 s on 4 vCPUs (Intel Xeon 6975P-C).", "Our DFT code, RPA@r²SCAN dielectric matrix at one q-point with its ground state (8 atoms, 4 k-points, 664 empty bands, 150 eV screening cutoff): 13 s on 16 vCPUs (Intel Xeon).", "Our DFT code, DD-RSH-CAM single point (8 atoms, 5×5×5 k-mesh): 86 s on 16 vCPUs (Intel Xeon).", "Our DFT code, DD-RSH-CAM's screened stand-in single point with band energies (8 atoms, 5×5×5 k-mesh, bands at 4 k-points): 85 s on 16 vCPUs (Intel Xeon).", "Our DFT code, r²SCAN single point (8 atoms, 75 k-points): 9 s on 4 vCPUs (Intel Xeon Platinum 8259CL).", "Our DFT code, HSE06 single point with band energies (8 atoms, 5×5×5 k-mesh, bands at 4 k-points): 77 s on 16 vCPUs (Intel Xeon).", "Our DFT code, r²SCAN single point with band energies (8 atoms, 128 k-points, bands at 4 k-points): 9 s on 4 vCPUs (Intel Xeon).", "Our DFT code, r²SCAN DFPT Γ-point phonons, permittivity and Born charges with their ground state (8 atoms, 5×5×5 k-mesh, further k-points of its own for the field's response): 23 s on 16 vCPUs (AMD EPYC).", "pydefect, finite-size charge corrections, 16 runs: 2 to 3 s each on 4 vCPUs (AMD EPYC), summing to 40 s.", "Its runs, timed or not, include those on the perfect crystal, and the semilocal search for the defect's structures."]}}